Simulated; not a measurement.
{"formula": "ZrNi5", "space_group": "F-43m", "property": "relaxed structure and formation energy", "method": {"name": "r²SCAN", "program": "dft", "known_error": "On magnetic metals in our tests, it missed measured formation enthalpies by 0.08 eV per atom and volumes by 2% on average."}, "notes": ["A learned potential took the relaxation's first steps, and DFT finished it. No distortion of lower symmetry was looked for, except any that an order of spins or orbitals brings, so the crystal may be unstable against one.", "The hull is built from a list of measured and predicted phases of these elements, in the same method. Most of those were relaxed by a learned potential and then loosely by DFT, which in a few left the potential's cell as it was.", "In our tests the cohesive energies of 22 transition metals missed by 0.4 eV per atom on average, and a compound carries its elements' errors in proportion.", "The states at the Fermi level are averaged over about 0.1 eV.", "A label such as Ni1 counts that element's sites, in the structure's order.", "The formation energy is relative to ω-Zr (lower in r²SCAN than its usual form) and ferromagnetic fcc Ni.", "Our list of phases has no other structure of this formula, so none was compared.", "r²SCAN can give a metal moments that are too large, or that the real one lacks, and can choose the wrong order."], "values": {"formation_energy_eV_per_atom": -0.302, "energy_above_hull_meV_per_atom": 0, "cohesive_energy_eV_per_atom": 5.13, "band_gap_eV": 0.0, "states_at_fermi_level_per_eV_per_atom": 0.68, "unenhanced_sommerfeld_coefficient_mJ_per_K2_per_mol_of_atoms": 1.61, "density_g_per_cm3": 8.7, "volume_Å3_per_atom": 12.24, "magnetic_order": "ferromagnetic", "kind_of_order_is_decided_in_this_method": true, "net_moment_μB_per_formula_unit": 1.56, "dimensions_of_bonding": 3, "is_polar": false, "nearest_neighbours_Å": {"Ni–Ni": 2.32, "Zr–Ni": 2.76}, "neighbours": {"Zr": "16 Ni (12 at 2.76 and 4 at 2.88 Å)", "Ni1": "12 Ni at 2.75 Å and 4 Zr at 2.88 Å", "Ni2": "9 Ni (3 at 2.32, 3 at 2.38 and 3 at 2.75 Å) and 3 Zr at 2.76 Å [icosahedron]"}, "lowest_mixture_of_other_formulas": [{"formula": "Zr2Ni7", "space_group": "C2/m", "share_of_atoms": 0.75, "formation_energy_eV_per_atom": -0.402, "structure_is_from": "the Materials Project"}, {"formula": "Ni", "share_of_atoms": 0.25}], "energy_above_that_mixture_meV_per_atom": 0}, "measured": ["The measured enthalpy of formation is −0.362 eV per atom, taken here to be of the form with space group F-43m (quoted by Du et al., Intermetallics, 2014).", "A measured enthalpy of formation is usually for about 298 K, and from the elements in their standard states. It includes zero-point motion and the heat that the compound and its elements take up from 0 K, which a calculated formation energy leaves out.", "Measured: Sommerfeld coefficient 5.75 mJ/(K²·mol of atoms) (AuBe5 type).", "Measured: band gap 0 eV (AuBe5 type, a metal, no gap).", "Measured: formation enthalpy -210 kJ/mol.", "Measured: formation enthalpy -209.9 kJ/mol, or -0.3625 eV/atom (powder, calorimetry)."], "structure": {"cell": {"a": 6.647}, "sites": [["Zr", "4a", 0, 0, 0], ["Ni", "4c", 0.25, 0.25, 0.25], ["Ni", "16e", 0.6235, 0.6235, 0.6235]], "relaxed_in": "r²SCAN", "before_relaxation": {"source": "a calculated one from the Materials Project", "space_group": "F-43m", "cell": {"a": 6.648}, "sites": [["Zr", "4a", 0, 0, 0], ["Ni", "4c", 0.25, 0.25, 0.25], ["Ni", "16e", 0.6235, 0.6235, 0.6235]]}}, "notes_on_the_results": {"notes": ["The relaxed crystal is itself among the listed phases, one from the Materials Project, and the Materials Project or the COD lists a sample in its space group."]}, "run_times": {"relaxation_and_ground_state": ["r²SCAN single point, 13 runs: from 5 s (6 atoms, 9×9×9 k-mesh, light settings) to 2.6 min (12 atoms, 864 k-points, spin-polarised) on 4 vCPUs, summing to 15 min.", "r²SCAN single point, 4 runs (12 atoms, 432 k-points, spin-polarised, light settings): 24 s to 2.6 min each on 16 vCPUs (AMD EPYC), summing to 5.2 min.", "r²SCAN relaxation, 3 runs (spin-polarised, 5 steps): from 46 s (6 atoms, 8×8×8 k-mesh) to 4.4 min (12 atoms, 256 k-points) on 4 vCPUs (Intel Xeon 6975P-C), summing to 8.9 min.", "r²SCAN single point with band energies (6 atoms, 12×12×12 k-mesh, bands at 108 k-points, spin-polarised): 97 s on 4 vCPUs (Intel Xeon 6975P-C).", "Together these used 3.1 vCPU-hours."]}}